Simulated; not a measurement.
{"formula": "Li4PdZrO6", "space_group": "C2", "property": "effective masses", "method": {"name": "r²SCAN without spin–orbit coupling or phonons, as the bare bands' conductivity masses, averaged over each edge's carriers at 300 K", "program": "The DFT code and BoltzTraP2 26.3.1"}, "notes": ["A carrier's mass is the harmonic mean over directions.", "The distance to the next band is the least at one k-point, among the states within 0.1 eV of the edge.", "Coordinates of k are in the reciprocal axes of the conventional cell.", "The remaining notes are on the crystal's structure and ground state.", "In our tests on compounds of Rh, Ir, Pd, Pt or Au with oxygen or a halogen, the gap in r²SCAN was typically 30 to 50% narrower than HSE06's, which may itself be too wide."], "caution": "Some of these results are doubtful; see the notes after them.", "structure": {"cell": {"a": 5.182, "b": 9.052, "c": 5.169, "beta": 108.44}, "sites": [["Li", "2a", 0, 0, 0], ["Li", "2a", 0, 0.3028, 0], ["Li", "2a", 0, 0.6201, 0], ["Li", "2b", 0, 0.472, 0.5], ["Pd", "2b", 0, 0.1385, 0.5], ["Zr", "2b", 0, 0.8067, 0.5], ["O", "4c", 0.2304, 0.9772, 0.7404], ["O", "4c", 0.2377, 0.2949, 0.7365], ["O", "4c", 0.2447, 0.1429, 0.2635]], "relaxed_in": "r²SCAN", "starting_structure": "a calculated one from the Open Quantum Materials Database"}, "values": {"electron_mass_mₑ": 2.4, "electron_masses_by_direction_mₑ": {"at 6° from [101]": 1.2, "along b": 3.6, "at 6° from [10−1]": 12}, "electron_density_of_states_mass_mₑ": 4.9, "effective_density_of_conduction_states_at_300_K_per_cm3": 2.7e+20, "conduction_bottom_at": "near k = (0.17, 1, 0.36)", "distance_to_the_next_conduction_band_eV": 0.17, "hole_mass_mₑ": 4.0, "hole_masses_by_direction_mₑ": {"at 4° from the normal to the ab plane": 2.5, "at 4° from a": 4.5, "along b": 7.3}, "hole_density_of_states_mass_mₑ": 7.1, "effective_density_of_valence_states_at_300_K_per_cm3": 4.7e+20, "valence_top_at": "near k = (0.48, 0, −0.53)", "distance_to_the_next_valence_band_eV": 0.12}, "ground_state": {"method": "r²SCAN", "program": "dft", "energy_above_hull_meV_per_atom": 24, "magnetic_order": "none"}, "notes_on_the_results": {"notes": ["HSE06 puts the conduction bottom at zone-boundary point k = (0, 1, 0.5), so the electrons' masses may differ from these."], "on_the_method": {"known_error": "We have no test on bands as narrow as its holes', whose masses depend strongly on the functional, and whose real carriers often hop as small polarons."}}, "run_times": {"this_property": ["r²SCAN single point with band energies, 5 runs (12 atoms, 100 k-points): from 4 s (bands at 199 k-points) to 19 s (bands at 289 k-points) on 16 vCPUs, summing to 48 s.", "r²SCAN single point with band energies (12 atoms, 100 k-points, bands at 2 k-points): 9 s on 4 vCPUs (Intel Xeon).", "BoltzTraP2, band interpolation and Boltzmann transport (12 atoms, 5 bands, 598 irreducible k-points): 12 s on 4 vCPUs (Intel Xeon).", "Together these used 14 vCPU-minutes."]}}